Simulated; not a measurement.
{"step": "Si2H6* + Cl* → SiH3SiH2* + HCl*", "covered_by": "Cl*, 14 in the cell, or 8.9 a nm²", "face": "IrSi(011)", "about": "Part of a network of reactions for the thermal atomic layer deposition of IrSi on itself. The slab was cut from the crystal at rev-vdW-DF2's lattice (a = 5.556, b = 3.295, c = 6.265 Å), and is 7.4 Å thick, with its lowest 50% of atoms held and Si outermost. In rev-vdW-DF2 it had the lowest surface energy, by only 1 to 3%, of 38 endings of 9 low-index faces that aren't polar, each in its smallest cell, at chemical potentials midway between those of the film's equilibria with its two neighbouring solids. In rev-vdW-DF2's tests of this slab with Cl, CO and an adatom, a finer k-mesh than the energies' moved an energy of adsorption by up to 0.03 eV (1.6%), and more held layers by 0.07 eV (4.1%), where the percentages are of those energies' mean size.", "method": "Plane-wave PAW DFT in our DFT code. rev-vdW-DF2 made the structures and vibrations, from starts that learned potentials proposed, and r²SCAN+rVV10, optB88-vdW and RPBE are single points on those structures. optB88-vdW is close kin to rev-vdW-DF2, so their agreement shows little. RPBE has no dispersion, so it binds large fragments too weakly, to the slab and to each other. A star marks what is adsorbed. Energies are electronic, with no zero-point energy unless they say so. PET-MAD ran with D3 dispersion. The slab is Ir48Si48, with its lowest 48 atoms held, in a cell of 1.57 nm² by 27.5 Å, with a dipole correction. Its k-mesh is 2×2 shifted for structures and 2×2 shifted for energies, which are extrapolated from a Gaussian smearing of 0.2 eV. Each energy had a search for lower electronic states. rev-vdW-DF2's also tested for a magnet, and the other methods have spin only where it found one. In a bond or a structure the slab's atoms are marked (s) and the layer's (l), and z is from the slab's highest atom under the layer alone. Atoms count as bonded within 1.22 times the sum of their covalent radii plus 0.1 Å, and hollows of different stacking aren't told apart. Wavenumbers are with the slab held still, so by the reduced mass the stretch of a bond to one of its atoms is too low, by up to about half where that atom is much the lighter. The layer is held still too, so the stretch of a heavy atom's bond to one of its light atoms can be several times too low. The layer's copies are spectators, and whatever the equation names is added to them. Every structure has that same count, which stay whole on the slab but are arranged anew, and its energy is taken against the layer alone, as its own search arranged it, which needn't be the lowest way. What is added can squeeze the spectators into the rest of a small cell, which can cost more than on a wide face at this coverage. Only a metal atom that is added, bare or in a complex, may bond to spectators, and not if one of its ligands is their like. Any other bond to one counts as another species, and so as another step. Whether such a layer would form, or last at a process's temperature, isn't tested here. Each reactant and product is at its lowest found, in a cell of its own with the whole layer. But Si2H6* was sought by landing the free molecule, so a lower form may lie behind a barrier. A path may pass through such a form, and the values still count from the given one.", "the_layer_alone_in_rev-vdW-DF2": {"copies_by_their_bonds": {"Cl to 1 Si": 8, "Cl to 2 Ir": 6}}, "search": "The learned potential PET-MAD began 18 scans and 40 guesses with the bonds half made, tried tops in 112 further arrangements of the spectators, and refined the lowest. DFT tried 3 of its lowest paths, and a lower one may exist. Moves between sites, of the spectators too, are taken to be faster than the step.", "known_errors": ["Against 15 barriers of small molecules on Ru, Rh, Ir and NiAl, derived from measurements (three are those of functionals that match molecular beams, one of them RPBE), the mean absolute error was 0.41 eV (46% of the mean size) in rev-vdW-DF2, 0.50 (55%) in r²SCAN+rVV10, 0.35 (39%) in optB88-vdW and 0.16 (18%) in RPBE. On average rev-vdW-DF2 put the 7 from the gas 0.56 eV (77%) too low, the 5 splittings on the surface 0.29 eV (31%) too low and the 3 recombinations 0.28 eV (22%) too high. In rev-vdW-DF2, 29 differences between them of over 0.2 eV (0.87 on average) were 58% off, and 86% had the right sign. So rev-vdW-DF2 missed our pass mark (0.2 eV and 25%, with differences under 50% off and 85% right in sign). RPBE met it. Trends between faces are barely tested. No measured case had a halogen, a precursor or a large ligand, or was on Mo or a silicide.", "That check is of clean faces. Among spectators only two values were checked, water's binding among O on Ru and CO's barrier to burning among O on Rh (with 0.44 of a layer, against the measured 0.5), and the mean absolute error was 0.18 eV (20% of the mean size) in rev-vdW-DF2, 0.33 (37%) in r²SCAN+rVV10, 0.18 (21%) in optB88-vdW and 0.27 (30%) in RPBE. These are too few for a pass.", "A lower arrangement may exist. A fragment that is no step's reactant has seldom had such a start.", "Of 161 random states and tops on covered faces, a search twice as long from another seed found one lower by over 0.1 eV for 29 (18%), by 1.12 eV at most, and only a higher one for 25. It found one for 1 of the 2 that had none.", "In 14 random cases with no spin in the narrower cells, VASP's r²SCAN+rVV10 gave the saddles' heights over their two ends within 0.008 eV of this program's on average (1.0% of their mean size), and 0.04 eV at worst."], "outcome": "The top is a saddle that was converged on DFT's forces, with a negative curvature along its mode. DFT relaxations from its two sides gave the structures before and after it. Those could stop at 0.05 eV/Å, so either may be a shelf and no true minimum.", "top_above_the_reactants_eV": {"covered": {"rev-vdW-DF2": 1.38, "r²SCAN+rVV10": 1.44, "optB88-vdW": 1.5, "RPBE": 2.16, "range": "0.78 eV, 48% of their mean size (0.12 eV without RPBE)"}, "clean": {"rev-vdW-DF2": 1.23, "r²SCAN+rVV10": 1.25, "optB88-vdW": 1.34, "RPBE": 1.25}}, "top_above_the_products_eV": {"covered": {"rev-vdW-DF2": 2.21, "r²SCAN+rVV10": 2.52, "optB88-vdW": 2.0, "RPBE": 2.66, "range": "0.66 eV, 28% of their mean size (0.52 eV without RPBE)"}}, "reaction_energy_eV": {"covered": {"rev-vdW-DF2": -0.83, "r²SCAN+rVV10": -1.08, "optB88-vdW": -0.51, "RPBE": -0.5, "range": "0.58 eV, 79% of their mean size (0.57 eV without RPBE)", "signs": "agree"}}, "rise_of_the_top_from_the_clean_face_eV": {"rev-vdW-DF2": 1.28, "r²SCAN+rVV10": 1.58, "optB88-vdW": 1.17, "RPBE": 2.31, "range": "1.14 eV, 72% of their mean size (0.41 eV without RPBE)", "signs": "agree"}, "rates": {"about": "By transition-state theory, at kT/h over the highest in free energy of the top and the two sides, with no tunnelling, diffusion or count of equivalent paths. Where two fragments meet, a constant is per site, and is to be multiplied by both coverages. The adsorbate's atoms vibrate harmonically on a rigid slab, with imaginary modes and those under 50 cm⁻¹ raised to that, which understates the entropy of what is loosely bound. They leave out the layer's own vibrations and the entropy of its arrangements.", "°C": [200, 300, 400], "forward": {"rev-vdW-DF2_zero_point_change_to_the_top_eV": -0.1, "rev-vdW-DF2_prefactor_over_the_top_at_300_°C_per_s": "1.8e+11", "log10_rate_constant_per_s": {"rev-vdW-DF2": [-2.4, 0.0, 1.7], "r²SCAN+rVV10": [-3.1, -0.6, 1.2], "optB88-vdW": [-3.7, -1.0, 0.8], "RPBE": [-10.7, -6.9, -4.1], "range": [8.3, 6.9, 5.8], "range_without_RPBE": [1.3, 1.0, 0.9]}}, "backward": {"rev-vdW-DF2_zero_point_change_to_the_top_eV": -0.08, "rev-vdW-DF2_prefactor_over_the_top_at_300_°C_per_s": "9.5e+11", "log10_rate_constant_per_s": {"rev-vdW-DF2": [-10.7, -6.7, -3.9], "r²SCAN+rVV10": [-14.0, -9.5, -6.3], "optB88-vdW": [-8.5, -4.9, -2.4], "RPBE": [-15.4, -10.7, -7.3], "range": [6.9, 5.8, 4.9], "range_without_RPBE": [5.5, 4.6, 3.9]}}}, "in_rev-vdW-DF2": {"apart": {"Si2H6*": "it lies clear of the slab", "Cl*": "Cl to 1 Si", "HCl*": "it lies clear of the slab", "SiH3SiH2*": "Si to 2 Ir; H to 1 Ir"}, "along_the_path": {"before": {"eV_against_the_top_on_the_structures_mesh": -1.0, "parting_Si5–H7_Å": 1.58, "forming_H7–Cl9_Å": 3.25, "bonded": "H to 1 Si; Cl to 2 Ir"}, "top": {"eV_against_the_top_on_the_structures_mesh": 0.0, "parting_Si5–H7_Å": 1.79, "forming_H7–Cl9_Å": 1.6, "bonded": "Si to 1 Si; Cl to 1 Ir"}, "after": {"eV_against_the_top_on_the_structures_mesh": -0.63, "parting_Si5–H7_Å": 3.84, "forming_H7–Cl9_Å": 1.31, "bonded": "Si to 1 Si"}}, "at_the_top": {"bonds_to_the_slab_Å": {"Si5–Si(s)": [2.56], "Cl9–Ir(s)": [2.52]}, "own_bonds_Å": {"Si1–H2": 1.49, "Si1–H3": 1.49, "Si1–H4": 1.49, "Si1–Si5": 2.38, "Si5–H6": 1.48, "Si5–H7": 1.79, "Si5–H8": 1.49, "H7–Cl9": 1.6}, "bader_charge_e": 0.02, "bader_charges_e": {"Si1": 2.05, "H2": -0.63, "H3": -0.63, "H4": -0.63, "Si5": 1.35, "H6": -0.6, "H7": 0.04, "H8": -0.61, "Cl9": -0.32}, "work_function_eV": {"the_layer_alone": 5.97, "with_it": 5.58}, "wavenumbers_cm-1": "648i 49 70 105 126 147 152 167 229 282 339 400 470 480 600 636 719 752 821 906 912 915 2146 2174 2184 2189 2231", "to_the_nearest_spectators_Å": ["H6–Cl(l) 2.38", "H8–Cl(l) 2.58", "Cl9–Cl(l) 3.20"], "structure_Å": "Si1 0.00 0.00 4.24; H2 -0.20 0.77 5.51; H3 -0.67 -1.33 4.33; H4 1.45 -0.16 3.96; Si5 -0.98 1.29 2.51; H6 -0.37 2.63 2.63; H7 -0.29 -0.12 1.64; H8 -2.45 1.34 2.72; Cl9 0.16 -1.59 1.22; Si(s) -0.86 1.25 -0.04; Ir(s) -1.02 -1.04 -0.93; Cl(l) 0.78 4.65 2.07; Cl(l) -4.38 1.29 1.00; Cl(l) 1.46 -4.41 2.01"}}, "notes": ["Si2H6* is bound differently on the clean face (H to 1 Ir), so the two faces' values are of unlike states."], "doubts": ["Some of these results are doubtful; see the notes after them."], "notes_on_the_results": {"doubts": ["In rev-vdW-DF2 3 of 5 starts of Si2H6* on the clean face didn't stay as they were. The lowest of those became SiH2SiH2* + 2 H*, 1.15 eV below the given state, which may be short-lived.", "On PET-MAD 13 of 40 starts of Si2H6* on the clean face broke up, so it may split as it lands. Its state is only the lowest that stayed whole."]}, "run_times": ["a search for a fragment's layers with the learned potential PET-MAD (120 atoms): 4,595 s on 16 vCPUs (AMD EPYC).", "anneals by molecular dynamics, and relaxations with a learned potential, and not DFT (110 atoms): 106 s on one shared H100.", "relaxations with a learned potential, and not DFT (110 atoms): 1 s on one shared H100.", "rev-vdW-DF2 relaxation of a slab in our DFT code, 4 runs (110 atoms): 137 to 169 s each on 16 vCPUs (AMD EPYC).", "rev-vdW-DF2 single point on a slab in our DFT code, with a search for lower electronic states, 4 runs (110 to 119 atoms): 35 to 901 s each on 16 vCPUs (AMD EPYC, Intel Xeon).", "a search for a fragment's poses with the learned potential PET-MAD (104 atoms): 330 s on 16 vCPUs (Intel Xeon).", "a search for a step's saddles with the learned potential PET-MAD, 2 runs (105 to 119 atoms): 1,987 to 4,371 s each on 16 vCPUs (AMD EPYC, Intel Xeon).", "a search for a fragment's poses among spectators with the learned potential PET-MAD (118 atoms): 451 s on 16 vCPUs (AMD EPYC).", "rev-vdW-DF2 search for a saddle and its ends in our DFT code, with the learned potential PET-MAD choosing the steps (119 atoms): 2,727 s on 16 vCPUs (Intel Xeon).", "r²SCAN+rVV10 single point on a slab in our DFT code, with a search for lower electronic states, 2 runs (110 to 119 atoms): 160 to 416 s each on 16 vCPUs (AMD EPYC, Intel Xeon).", "optB88-vdW single point on a slab in our DFT code, with a search for lower electronic states, 2 runs (110 to 119 atoms): 38 to 103 s each on 16 vCPUs (AMD EPYC, Intel Xeon).", "RPBE single point on a slab in our DFT code, with a search for lower electronic states, 2 runs (110 to 119 atoms): 28 to 122 s each on 16 vCPUs (AMD EPYC, Intel Xeon).", "rev-vdW-DF2 force constants of an adsorbate by finite differences in our DFT code, 2 runs (119 atoms): 856 to 1,555 s each on 16 vCPUs (Intel Xeon)."]}